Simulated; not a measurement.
{"formula": "Y2Sc", "space_group": "R3m", "property": "plasma frequency and Fermi velocity", "method": {"name": "r²SCAN", "program": "The DFT code and BoltzTraP2 26.3.1", "known_error": "In our tests on 28 metals, its plasma frequencies missed the measured ones by 13% in the median and were mostly too high, most of all in the magnets Fe and FeSn, at 1.7 and 2.6 times the measured."}, "notes": ["BoltzTraP2 interpolated the bands from 256 irreducible k-points. The sums over the Fermi surface are at 300 K, without spin–orbit coupling. The plasma frequency is Drude's, unscreened. All electrons are taken to have one mean free path λ, which isn't calculated. Correlations that make electrons heavier are left out.", "These are the figures of the magnetic order that is given, and can change much with that order.", "The remaining notes are on the crystal's structure and ground state.", "r²SCAN can give a metal moments that are too large, or that the real one lacks, and can choose the wrong order."], "structure": {"cell": {"a": 3.527, "c": 25.473}, "sites": [["Y", "3a", 0, 0, 0], ["Y", "3a", 0, 0, 0.2163], ["Sc", "3a", 0, 0, 0.4421]], "relaxed_in": "r²SCAN", "starting_structure": "a calculated one, made by putting other elements into a structure from the Materials Project or the Crystallography Open Database and relaxing it with the learned potential PET-OMat"}, "values": {"plasma_frequency_eV": 2.53, "rms_fermi_velocity_1e5_m_per_s": 3.01, "resistivity_times_mean_free_path_1e-16_ohm_m2": 23.8, "lowest_plasma_frequency_eV": 1.46, "highest_plasma_frequency_eV": 2.93, "resistivity_times_mean_free_path_along_best_axis_1e-16_ohm_m2": 18.0, "resistivity_times_mean_free_path_along_worst_axis_1e-16_ohm_m2": 66.0, "spin_polarisation_of_current_percent": -9}, "ground_state": {"method": "r²SCAN", "program": "dft", "energy_above_hull_meV_per_atom": 53, "magnetic_order": "ferrimagnetic"}, "notes_on_the_results": {"notes": ["The plasma frequency is 2.93 eV in the ab plane and 1.46 along c, with a root mean square of 2.53.", "The resistivity times λ is 18.0 × 10⁻¹⁶ Ω m² in the ab plane and 66.0 along c, with a harmonic mean of 23.8.", "The mean plasma frequency is 1.71 eV for the majority spin and 1.87 eV for the minority spin, which add in squares. In these sums the two spins have 0.33 and 0.49 states per eV and atom, with root-mean-square velocities of 3.20 and 2.87 × 10⁵ m/s. With one relaxation time, the current's spin polarisation is 9%, in favour of the minority spin.", "The remaining notes are on the crystal's structure and ground state.", "Another structure of this formula, one from Alexandria in space group C2/m, lies 20 meV per atom below the crystal."]}, "run_times": {"this_property": ["r²SCAN single point with band energies, 3 runs (3 atoms, 2,700 k-points, spin-polarised): from 12 s (bands at 111 k-points) to 21 s (bands at 320 k-points) on 16 vCPUs (AMD EPYC), summing to 46 s.", "BoltzTraP2, band interpolation and Boltzmann transport, 2 runs (3 atoms, 7 bands): 4 s (111 irreducible k-points) and 4 s (256 irreducible k-points) on 4 vCPUs (AMD EPYC).", "Together these used 13 vCPU-minutes."]}}